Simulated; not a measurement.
{"formula": "Zn2TeSe", "space_group": "P-4m2", "property": "refractive index and optical absorption", "method": {"name": "r²SCAN+rVV10 by independent particles, moved to HSE06's gap, without excitons, local fields, phonons or spin–orbit coupling", "program": "dft", "known_error": "In our tests on 54 crystals with direct gaps over 1.2 eV, it missed the refractive index measured below the gap by 3% on average, while Abbe numbers were about a quarter too high, and absorption near the edge was often only half the measured."}, "notes": ["If p, d or f levels of Te form a band edge, spin–orbit coupling mixes them, which can shrink the spread between polarisations.", "The onsets share the error of HSE06's gap. In our tests on 150 semiconductors to which it gave 1 to 4 eV, HSE06 missed the measured gap by 0.3 eV on average, and was up to about 1 eV too narrow in ionic ones.", "The remaining notes are on the crystal's structure and ground state.", "The gap in r²SCAN+rVV10 is typically 20 to 30% too narrow, by our tests.", "With spin–orbit coupling a gap in r²SCAN+rVV10 is usually too narrow, so it needn't be nearer the real one than the gap without."], "caution": "Some of these results are doubtful; see the notes after them.", "values": {"refractive_index_at_long_wavelengths": 2.62, "electronic_permittivity": 6.85, "refractive_index_at_589_nm": 2.9, "refractive_index_at_589_nm_by_polarisation": {"across c": 2.88, "along c": 2.94}, "birefringence_at_long_wavelengths": 0.009, "birefringence_at_589_nm": 0.057, "abbe_number": null, "onset_of_direct_absorption_at_1_per_μm_eV": 2.06, "onset_above_band_gap_eV": 0.07, "onset_of_direct_absorption_at_10_per_μm_eV": 3.48, "direct_absorption_at_589_nm_per_μm": 1.3, "efficiency_of_an_ideal_solar_cell_0.5_μm_thick_by_direct_absorption_percent": 20.4}, "structure": {"cell": {"a": 4.152, "c": 5.847}, "sites": [["Zn", "2g", 0, 0.5, 0.2686], ["Te", "1a", 0, 0, 0], ["Se", "1c", 0.5, 0.5, 0.5]], "relaxed_in": "r²SCAN+rVV10", "starting_structure": "a calculated one from the Open Quantum Materials Database"}, "ground_state": {"method": "r²SCAN+rVV10", "program": "dft", "energy_above_hull_meV_per_atom": 25, "magnetic_order": "none"}, "notes_on_the_results": {"notes": ["Every transition is moved up by 0.52 eV, which makes the least direct gap 1.99 eV, as in HSE06. That is also its band gap.", "The transition across r²SCAN+rVV10's least direct gap, at Γ, is allowed: its Kane energy 2|p|²/m is 5.75 eV, as a mean over polarisations (8.6 across c and 0.00 along c). That is summed over the 2 transitions within about 0.03 eV of the lowest. Another strong transition lies only 0.12 eV higher, and isn't counted.", "Some polarisation reaches 1 per μm at 2.03 eV, and at 2.13 eV all of them do, a spread of 0.10 eV. By axis, it is first reached at 2.03 eV across c and 2.13 eV along c.", "Up to 9 eV, the mean ε₂, smoothed, has a peak of 18 at 5.7 eV.", "Light of 589 nm lies above the direct gap, so the index there is the real part of a complex one, which we haven't tested and which can change fast with the wavelength. The mean index rises by 0.1140 from 656 to 486 nm, for an Abbe number of 16.7, which doesn't count, since the crystal absorbs at or near those wavelengths.", "Sunlight (AM1.5G) offers 14.9 mA/cm² above the band gap of 1.99 eV, of which a film 500 nm thick on a mirror, with no reflection at its front, absorbs 13.2. With only the radiative loss of a perfect absorber with that gap, a film's efficiency would be 20.4%.", "Spin–orbit coupling, which is left out, narrows the least direct gap by 0.26 eV, and may move the onsets by as much. The absorption at 589 nm could then be much stronger.", "The remaining notes are on the crystal's structure and ground state.", "Another structure of this formula, one from Alexandria in space group I-42d, lies 11 meV per atom below the crystal."]}, "run_times": {"this_property": ["HSE06 single point with band energies (4 atoms, 245 k-points, bands at 2 k-points): 15 s on 16 vCPUs (AMD EPYC).", "r²SCAN+rVV10 single point with independent-particle optics, 2 runs (4 atoms, 150 k-points): 9 s (1 k-point for the optics, 7 empty bands) and 34 s (20 empty bands) on 4 vCPUs (AMD EPYC).", "Together these used 6.9 vCPU-minutes."]}}